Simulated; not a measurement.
{"defect": "a vacancy of O", "place": "2.6 Å into the amorphous Al₂O₃ from interface 2, SnO(001) over amorphous Al₂O₃", "stack": "amorphous Al₂O₃ on SnO(001)", "series": ["the O vacancy in a stack of amorphous Al₂O₃ on SnO(001), by its depth at interface 2, SnO(001) over amorphous Al₂O₃"], "model": "The clean cell has 221 atoms and is 10.7 × 10.7 Å in the plane. It repeats 15 Å of SnO and 13 Å of amorphous Al₂O₃, with no vacuum. The periodic stack has 15 Å of SnO(001), at its own lattice, and 13 Å of amorphous Al₂O₃, with two abrupt interfaces and no hydrogen. The glass was melted and quenched between the crystal's faces, with springs to keep the crystal whole, on the learned potential NEP89, and then annealed on the learned potential PET-MAD, while a restraint kept the layers from polarising along the normal. This one was chosen from 8 that r²SCAN+rVV10 relaxed, by their energies, gaps, built-in fields and odd coordinations. r²SCAN+rVV10 aged it by keeping whichever of 350 local disturbances lowered it, and relaxed its atoms and its period. Every Sn keeps its four O neighbours, and the outer ones' lone pairs face the glass. Three of those bond to Al, at 2.65 to 2.96 Å, and no other bond crosses. The disorder of so small a cell leaves a built-in field of about 0.2 V/nm in the SnO, in r²SCAN+rVV10. It is one model of many possible local structures.", "method": "Plane-wave PAW DFT in our DFT code, with waves that fade out about a cutoff of 510 eV and end at 561, the one k-point (¼, ¼, ¼) and 0.01 eV of Gaussian smearing. The meta-GGA r²SCAN and the screened hybrid HSE06 each relaxed all the atoms, at a fixed lattice. In this stack r²SCAN has rVV10 and HSE06 has D3(BJ), and the others have no dispersion. The learned potential PET-MAD, which knows no charge, relaxed 48 starts near this site and proposed 14 forms. Rough neutral single points, and then the relaxed states' orbitals, suggested which charges could be stable with the Fermi level between about -1.6 and 2.1 eV on HSE06's scale below. No charge past ±4 was tried, nor past ±2 in a cell that differs from the clean one only by an O atom or an added H. r²SCAN relaxed the likeliest forms, and some that were built by rule, with the charge +2, +1 or 0. In each charge that it held, it also relaxed any new form among the lowest two that another learned potential found from those forms and 32 or more distortions. That search had two rounds, whose starts and forms are counted together, repeats included. The second had more and other distortions, and handed up to twice as many forms to r²SCAN. HSE06 relaxed the lowest of them and further starts, with the charge +2, +1 or 0. Each charge's lowest state was then solved again, in every functional, with a free spin and a search for lower electronic states. A charge counts only if it stays at the defect. Its periodic images are removed by this study's own solution of Komsa and Pasquarello's model, with a Gaussian charge and a fitted dipole between layers of calculated permittivity, lined up at the far atoms. As a check, HSE06 relaxed each state again in a cell of twice the area, without that search. A layer's band edges are calculated apart, in the same functional on a k-mesh, and lined up by the potential at its inner atoms. They are the bulk material's, and lack a thin layer's confinement, though a monolayer's are those of the lone sheet. A crystal's have r²SCAN's shift from spin–orbit coupling, which nothing else has, and a glass's lie in the tails of its bands. No energy has vibrations or temperature.", "known_errors": "Against 10 measured levels of dangling bonds at Si and SiC under SiO₂, HSE06 was 0.58 eV off on average (28% of the gap). That failed our check, as it did no better between like cases than predicting no change. On Si its +1/0 levels were on average 0.31 eV too low (28%), and its 0/−1 levels 0.13 eV too high (12%). On SiC those of a C adatom over a second-layer C, which may not be the measured centre, were 2.01 eV too high (62%). Against 46 measured levels of main-group defects in bulk crystals, placed in the middle of such stacks' channels, HSE06 gave a value for 43, and was 0.13 eV off on average (7% of the gap). That missed our marks, but beat predicting no change between like cases. Against 24 measured levels of transition metals placed likewise, HSE06 was 0.18 eV off on average (13% of the gap). That passed our check. Against 9 measured levels in insulators, which are less surely assigned, HSE06 gave a value for 7, and was 0.54 eV off on average (8% of the insulator's calculated gap), mostly too low. That missed our marks, but beat predicting no change between like cases. Against 36 measured valence offsets at insulators, HSE06 was 0.73 eV off on average (36% of their size), mostly too low. That missed our marks, but beat predicting no change between like cases. HSE06's isotropic hyperfine couplings were a median of 22% from 9 measured ones. That missed our marks, but beat predicting no change between like cases. A 4×4 k-mesh moved r²SCAN's formation energies of seven defects by up to 0.03 eV (about 1%) in a stack on Si that is 12 Å wide, and a Si vacancy's by 0.18 eV (about 5%) in one of 11 Å. The search for forms had one round unless the method says two, and it can miss a lower one, above all in a glass. After one round, a harder search put some charge over 0.1 eV lower in r²SCAN in 18 of 70 random defects, by 0.55 eV on average (19% of those formation energies) and up to 1.3. After two, a third round did so in 8 of 50 others, by 0.47 eV on average (23% of those formation energies) and up to 1.0. A state with fewer than two unpaired electrons had our DFT code's light search for lower electronic states, and its standard one lowered none of 180 such states. In 139 defects, VASP's r²SCAN levels on the same structures differed by 0.02 eV on average (0.8% of the first layer's HSE06 gap).", "notes": ["No vacancy was annealed. An ionic glass can close up around an ionised one, so charge +2 may reach lower forms, which would raise its levels. In two bulk cells of amorphous IGZO, anneals gained 0.5 to 0.9 eV, though much of that may have been the glass's own ageing.", "The defect may have further levels in its own layer's wider gap, since a charge whose orbital lies in the bands of SnO can't be kept on it here.", "At a level outside the gap of SnO, one of the two charges would in time give its carrier to those bands. It stays at the defect here, since this thin cell's gap is wider or its own atoms hold it."], "conventions": "Edges, levels and orbitals count from each functional's own valence edge of SnO, where that layer comes nearest to the defect. A formation energy has the Fermi level there, and exchanges atoms with O₂ molecules. Atoms keep their numbers in the clean stack. The near atoms' places count from the defect's centre, with z across the layers. Each is at its periodic image nearest that, so a bond may cross the cell's edge. An IAO charge is an atom's charge in our DFT code's intrinsic atomic orbitals. A distortion includes any shift of whole layers against each other, which so small a cell can exaggerate.", "the_site_in_the_clean_stack_in_HSE06": {"atoms": [{"atom": "O202", "bonds_angstrom": ["Al 1.705", "Al 1.810", "Al 1.834"], "bond_angles_degrees": [96.6, 113.5, 147.9], "iao_charge": -0.92}], "distances_between_its_neighbours_angstrom": [2.72, 2.94, 3.4]}, "band_edges_eV": {"HSE06": {"SnO": {"valence": 0.0, "conduction": 0.24}, "amorphous Al₂O₃": {"valence": -3.36, "conduction": 2.07}}, "HISS": {"SnO": {"valence": 0.0, "conduction": 0.4}, "amorphous Al₂O₃": {"valence": -3.98, "conduction": 2.52}}, "TASK": {"SnO": {"valence": 0.0, "conduction": 0.43}, "amorphous Al₂O₃": {"valence": -3.0, "conduction": 3.11}}, "r²SCAN": {"SnO": {"valence": 0.0, "conduction": -0.01}, "amorphous Al₂O₃": {"valence": -2.68, "conduction": 1.61}}, "G₀W₀ from HSE06, in the bulk crystal, on HSE06's scale, with no like correction to the defect's levels": {"known_error": "G₀W₀'s edges aren't shown to be better than the hybrids'. It has no vertex terms or vibrations, its gap of Si is 1.41 eV, or 26% over the 1.12 measured at room temperature, and a start from r²SCAN made seven crystals' gaps 6 to 15% narrower.", "SnO": {"valence": -0.73, "conduction": 0.07}}}, "lowest held charges as the Fermi level rises through the gap of SnO": {"HSE06": ["+2", "0"], "HISS": ["+2", "0"], "TASK": ["0"], "r²SCAN": ["0"]}, "charge_transition_levels": [{"charges": "+2/+1", "eV": {"HSE06": 0.49, "HISS": 0.63, "TASK": 0.12, "r²SCAN": 0.22}, "against SnO": {"over the conduction edge": ["HSE06", "HISS", "r²SCAN"], "in the gap": ["TASK"]}, "in_HSE06": {"both_charges_can_be_the_lowest": false, "that without the shift of the whole SnO against the rest": 7.7, "note": "The two charges differ in their bonds, so the distortion and any relaxation energy include that rebonding, which may have a barrier.", "from the edges of SnO, eV": {"over_valence": 0.49, "under_conduction": -0.24}, "from the edges of amorphous Al₂O₃, eV": {"over_valence": 3.85, "under_conduction": 1.59}, "eV in a cell of twice the area": 0.42}}, {"charges": "+2/0", "eV": {"HSE06": 0.12, "HISS": 0.29, "TASK": -0.13, "r²SCAN": -0.07}, "against SnO": {"in the gap": ["HSE06", "HISS"], "under the valence edge": ["TASK", "r²SCAN"]}, "in_HSE06": {"both_charges_can_be_the_lowest": true, "note": "The two charges differ in their bonds, so the distortion and any relaxation energy include that rebonding, which may have a barrier.", "from the edges of SnO, eV": {"over_valence": 0.12, "under_conduction": 0.12}, "from the edges of amorphous Al₂O₃, eV": {"over_valence": 3.49, "under_conduction": 1.95}, "eV in a cell of twice the area": 0.08}}, {"charges": "+1/0", "eV": {"HSE06": -0.24, "HISS": -0.05, "TASK": -0.38, "r²SCAN": -0.37}, "against SnO": {"under the valence edge": ["HSE06", "HISS", "TASK", "r²SCAN"]}, "in_HSE06": {"both_charges_can_be_the_lowest": false, "mass_weighted_distortion_angstrom_root_u": 6.3, "that without the shift of the whole SnO against the rest": 4.1, "note": "The two charges differ in their bonds, so the distortion and any relaxation energy include that rebonding, which may have a barrier.", "from the edges of SnO, eV": {"over_valence": -0.24, "under_conduction": 0.49}, "from the edges of amorphous Al₂O₃, eV": {"over_valence": 3.12, "under_conduction": 2.32}, "eV in a cell of twice the area": -0.25}}], "U = E(q+1) + E(q−1) − 2E(q), in eV, by q": {"+1": {"HSE06": -0.73, "HISS": -0.68, "TASK": -0.51, "r²SCAN": -0.59}}, "charge_states": [{"charge": "+2", "formation_energy_eV": {"HSE06": 5.89, "HISS": 5.85, "r²SCAN": 6.51}, "in_HSE06": {"net_spin_moment_mu_B": 0, "atoms": [{"atom": "Al128", "bonds_angstrom": {"O153": 1.744, "O180": 1.75, "O164": 1.801, "O197": 1.86}, "bond_angles_degrees": [83.2, 101.0, 106.6, 110.0, 125.3, 131.3], "iao_charge": 1.38, "iao_charge_in_the_clean_stack": 1.36}, {"atom": "Al129", "bonds_angstrom": {"O212": 1.762, "O197": 1.771, "O194": 1.784, "Sn8": 2.712}, "bond_angles_degrees": [88.9, 102.0, 102.1, 112.5, 122.6, 123.4], "iao_charge": 1.0, "iao_charge_in_the_clean_stack": 1.18}, {"atom": "Al133", "bonds_angstrom": {"O208": 1.787, "O171": 1.796, "O212": 1.831, "O190": 1.902, "O218": 1.917}, "iao_charge": 1.31, "iao_charge_in_the_clean_stack": 1.28}], "distances_across_the_defect_angstrom": {"Al129–Al133": 3.05, "Al128–Al129": 3.09, "Al128–Al133": 3.7}, "new_bonds_angstrom": {"Al128–O197": 1.86}, "largest_move_of_a_host_atom_angstrom": {"within 5 Å": 1.49, "beyond": 0.28}, "included_correction_for_periodic_images_eV": 0.18, "near_atoms_angstrom": {"O197": [-0.74, -0.75, 0.75], "Al128": [-0.04, -1.61, -0.75], "Al133": [0.33, 1.98, 0.08], "Al129": [0.4, -0.36, 2.04], "O218": [-0.06, 1.52, -1.74], "O212": [0.71, 1.36, 1.76], "O180": [0.16, -1.07, -2.4], "O194": [2.1, -0.7, 1.59], "O190": [2.19, 1.67, -0.16], "O208": [-1.39, 2.43, 0.28], "Al115": [-2.49, -1.38, 0.39], "O164": [1.48, -2.47, -0.3], "O153": [-1.62, -2.32, -0.82], "Al103": [0.74, 0.53, -2.98], "Al101": [2.55, 1.06, 1.56], "Al97": [-2.99, 1.76, 0.12], "Al132": [2.99, -1.73, 0.46], "O171": [0.76, 3.72, -0.04], "Sn8": [0.25, -1.42, 4.54]}}, "change of HSE06's formation energy in a cell of twice the area, eV": 0.08, "higher_forms_without_the_electronic_search": {"r²SCAN": [{"eV_higher": 0.5, "net_spin_moment_mu_B": 0, "new_bonds_angstrom": {"Al128–O165": 2.03, "Al128–O197": 1.91}, "broken_bonds_angstrom": {"Al105–O165": 2.7}}, {"eV_higher": 0.88, "net_spin_moment_mu_B": 0, "new_bonds_angstrom": {"Al128–O159": 1.91}, "broken_bonds_angstrom": {"Al107–O159": 2.75}}]}}, {"charge": "+1", "formation_energy_eV": {"HSE06": 6.38, "HISS": 6.48, "r²SCAN": 6.73}, "in_HSE06": {"net_spin_moment_mu_B": 1, "atoms": [{"atom": "Al128", "bonds_angstrom": {"O153": 1.753, "O180": 1.759, "O164": 1.818}, "bond_angles_degrees": [107.5, 109.8, 114.0], "iao_charge": 1.07, "iao_charge_in_the_clean_stack": 1.36}, {"atom": "Al129", "bonds_angstrom": {"O197": 1.714, "O212": 1.778, "O194": 1.84, "Sn8": 2.739}, "bond_angles_degrees": [86.7, 93.6, 96.1, 113.0, 120.0, 149.5], "iao_charge": 1.0, "iao_charge_in_the_clean_stack": 1.18}, {"atom": "Al133", "bonds_angstrom": {"O208": 1.79, "O171": 1.826, "O212": 1.842, "O190": 1.903, "O218": 1.922}, "iao_charge": 1.25, "iao_charge_in_the_clean_stack": 1.28}], "distances_across_the_defect_angstrom": {"Al129–Al133": 3.02, "Al128–Al129": 3.02, "Al128–Al133": 3.44}, "largest_move_of_a_host_atom_angstrom": {"within 5 Å": 0.28, "beyond": 0.15}, "hirshfeld_spins": {"Al128": 0.38, "Al129": 0.1, "Al133": 0.09, "O197": 0.06}, "hyperfine_couplings_MHz": [{"atom": "Al128", "isotope": "Al-27", "isotropic": 662.2, "principal_values": [625.7, 626.0, 734.9]}, {"atom": "O197", "isotope": "O-17", "isotropic": -22.0, "principal_values": [-42.6, -12.0, -11.6]}, {"atom": "O194", "isotope": "O-17", "isotropic": -20.7, "principal_values": [-35.3, -13.4, -13.3]}, {"atom": "O212", "isotope": "O-17", "isotropic": -10.1, "principal_values": [-22.3, -4.1, -4.0]}], "localised_orbitals": [{"eV": -1.47, "spin": "up", "filling": 1.0, "share_on_the_near_atoms": 0.54, "largest_shares": {"Al128": 0.23, "O197": 0.05, "Al129": 0.04, "Al133": 0.04}}, {"eV": 0.98, "spin": "down", "filling": 0.0, "share_on_the_near_atoms": 0.83, "largest_shares": {"Al128": 0.3, "Al129": 0.09, "O197": 0.07, "Al133": 0.07}}], "included_correction_for_periodic_images_eV": 0.05, "near_atoms_angstrom": {"Al128": [0.12, -1.48, -0.81], "Al133": [0.29, 1.86, 0.0], "Al129": [0.28, -0.38, 2.01], "O212": [0.68, 1.32, 1.71], "O197": [-1.39, -0.72, 1.82], "O218": [-0.06, 1.53, -1.86], "O153": [-1.43, -2.2, -0.44], "O194": [2.03, -0.76, 1.59], "O208": [-1.44, 2.3, 0.14], "O190": [2.17, 1.64, -0.22], "O180": [0.14, -1.11, -2.53], "Al115": [-2.55, -1.39, 0.74], "O164": [1.54, -2.54, -0.39], "Al101": [2.49, 1.0, 1.5], "Al103": [0.72, 0.51, -3.06], "Al97": [-3.06, 1.64, 0.09], "Al132": [2.97, -1.77, 0.46], "O171": [0.71, 3.64, -0.12], "Sn8": [0.37, -1.39, 4.55]}}, "change of HSE06's formation energy in a cell of twice the area, eV": 0.01}, {"charge": "0", "formation_energy_eV": {"HSE06": 6.13, "HISS": 6.42, "r²SCAN": 6.37}, "in_HSE06": {"net_spin_moment_mu_B": 0, "atoms": [{"atom": "Al128", "bonds_angstrom": {"O153": 1.789, "O180": 1.791, "O164": 1.877, "Al129": 2.569}, "bond_angles_degrees": [92.2, 92.7, 105.6, 106.0, 110.1, 147.4], "iao_charge": 0.88, "iao_charge_in_the_clean_stack": 1.36}, {"atom": "Al129", "bonds_angstrom": {"O197": 1.754, "O212": 1.792, "O194": 1.894, "Al128": 2.569}, "bond_angles_degrees": [85.9, 87.9, 94.4, 116.8, 117.2, 152.3], "iao_charge": 0.92, "iao_charge_in_the_clean_stack": 1.18}, {"atom": "Al133", "bonds_angstrom": {"O208": 1.809, "O171": 1.858, "O212": 1.866, "O190": 1.908, "O218": 1.919}, "iao_charge": 1.2, "iao_charge_in_the_clean_stack": 1.28}], "distances_across_the_defect_angstrom": {"Al128–Al129": 2.57, "Al129–Al133": 2.71, "Al128–Al133": 3.25}, "new_bonds_angstrom": {"Al128–Al129": 2.57}, "largest_move_of_a_host_atom_angstrom": {"within 5 Å": 0.21, "beyond": 0.1}, "localised_orbitals": [{"eV": -1.17, "spin": "both", "filling": 1.0, "share_on_the_near_atoms": 0.38, "largest_shares": {"Al128": 0.13, "Al129": 0.07, "O197": 0.03, "Al133": 0.03}}], "included_correction_for_periodic_images_eV": 0.0, "near_atoms_angstrom": {"Al128": [0.1, -1.31, -0.75], "Al129": [0.19, -0.29, 1.6], "Al133": [0.29, 1.86, -0.05], "O212": [0.67, 1.44, 1.73], "O218": [-0.04, 1.65, -1.93], "O197": [-1.48, -0.67, 1.98], "O153": [-1.45, -2.14, -0.4], "O194": [2.05, -0.67, 1.62], "O180": [0.12, -1.04, -2.52], "O208": [-1.46, 2.33, 0.06], "O190": [2.18, 1.7, -0.22], "O164": [1.54, -2.46, -0.4], "Al115": [-2.54, -1.34, 0.8], "Al101": [2.46, 1.08, 1.54], "Al103": [0.72, 0.56, -3.07], "Al132": [2.94, -1.7, 0.48], "Al97": [-3.08, 1.68, 0.07], "O171": [0.68, 3.67, -0.15]}}, "change of HSE06's formation energy in a cell of twice the area, eV": 0.01}], "to_add_to_HSE06's_formation_energies_eV": {"with O from amorphous Al₂O₃ that is in equilibrium with the element Al": -5.04}, "agreement_of_the_functionals": {"formation_energies_of_one_sign": "3 of 3"}, "run_times": ["r²SCAN relaxation in our DFT code, 14 runs (220 to 221 atoms): 80 to 1,117 s each on 16 vCPUs (AMD EPYC, Intel Xeon, Intel Xeon 6975P-C).", "search of the defect's forms with the learned potential PET-MAD, 2 runs (220 atoms): 174 to 226 s each on 16 vCPUs (Intel Xeon).", "r²SCAN single point with a search for lower states in our DFT code, 4 runs (220 to 221 atoms): 106 to 385 s each on 16 vCPUs (AMD EPYC, Intel Xeon).", "r²SCAN rough single points on the proposed forms in our DFT code, 3 runs (220 atoms): 117 to 133 s each on 16 vCPUs (Intel Xeon).", "relaxations with a learned potential, and not DFT, 6 runs (220 atoms): 4 to 16 s each on one shared H100.", "HSE06 relaxation in our DFT code, 4 runs (220 to 221 atoms): 338 to 959 s each on 16 vCPUs (AMD EPYC, Intel Xeon).", "HSE06 single point with a search for lower states in our DFT code (221 atoms): 36 s on one H200.", "HSE06 single point with a search for lower states in our DFT code, 3 runs (220 atoms): 35 to 47 s each on one H100.", "HISS single point with a search for lower states in our DFT code, 3 runs (220 atoms): 48 to 49 s each on one H100.", "HISS single point with a search for lower states in our DFT code (221 atoms): 60 s on one H200.", "TASK single point with a search for lower states in our DFT code, 3 runs (220 atoms): 11 to 13 s each on one H100.", "TASK single point with a search for lower states in our DFT code (221 atoms): 124 s on 16 vCPUs (AMD EPYC).", "single point with HSE06+D3(BJ) in our DFT code (4 atoms): 22 s on 16 vCPUs (Intel Xeon).", "HSE06 relaxation in our DFT code, 4 runs (441 to 442 atoms): 37 to 76 s each on one H100."]}